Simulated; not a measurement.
{"material": "amorphous Zr₀.₈Ti₀.₂O₂ on GaN", "family": "amorphous insulators on GaN and silicon carbide", "design": {"channel": "GaN", "host": "Zr", "guest": "Ti", "share": 0.2, "nitrogen": 0}, "what": "band alignment of amorphous Zr₀.₈Ti₀.₂O₂ on GaN(0001)", "method": "The line-up is the mean of 10 stacks in r²SCAN, and the insulator's edges are the median of 6 vibrating cells in dielectric-dependent PBE0. All were quenched with the learned potential PET-MAD. The channel's edges are HSE06's, with spin–orbit coupling. The code is our DFT code, but for the channel's lattice and spin–orbit shift and the permittivity, which are VASP's. The interfaces are abrupt, with no interlayer. A stack has a gap if r²SCAN gives it over 0.3 eV at its one k-point. The others are averaged in, and the barriers are unsound if they are the majority. The optical permittivity is from r²SCAN in VASP.", "check_against_measurements": {"summary": "Barriers for holes were compared with 18 photoemission values from three groups, mostly of simple oxides on GaN. A change of insulator within one group's values was 0.63 eV off, against 1.03 eV for predicting no change, but among the metal oxides alone it was hardly better than predicting no change. Barriers for electrons failed the same check (1.6 eV off, no better than no change), and oxynitrides, the interface's own dipole and the other properties are unchecked.", "properties": {"barrier for holes": {"bar": "missed, with an error in a change of 0.63 eV, where 0.5 was allowed and predicting no change gives 1.03", "least_change_taken_as_resolved": "0.65 eV"}}, "failed": {"barrier for electrons": "an error in a change of 1.63 eV, against a bar of 0.50 and 1.60 for predicting no change"}}, "known_limit": "Against 12 measured cases on GaN and SiC, ten of this method's conduction edges were within about 0.8 eV, as often high as low. MgO's was about 3 eV too low, and that of an oxide of Al and Ti 1.5 eV too high. So a change in the barrier for electrons between insulators was no better than predicting none.", "caveats": ["By our own rule, a cell is partly crystallised if its cations' strongest Bragg peak is over half a perfect crystal's. Glassy ones have 0.15 to 0.4 of it, and some lie between.", "The hybrid's gaps of these glasses can miss those of real films by about 2 eV either way. Silica's is 9.9 eV against a measured 8.9 (Afanas'ev and Stesmans, 2000), and MgO's barriers on GaN are 2.3 eV for holes and 0.1 for electrons, against a measured 1.2 and 2.8 (Supardan and colleagues, 2019)."], "against_photoemission": "This very pair wasn't compared. In the check's ZrO₂ on GaN, the insulator's conduction edge over the channel's valence edge is 0.32 eV below one group's measured value, and the barrier for holes is 0.75 eV above one group's measured value. This design may miss by another amount.", "percent_of_stacks_with_a_gap": 100.0, "channel_gap_ev": 3.154, "values": {"electron_barrier_ev": 1.092, "hole_barrier_ev": 1.035, "insulator_gap_ev": 5.281, "density_g_cm3": 4.86, "optical_permittivity": 4.546}, "standard_errors_of_sampling": {"electron_barrier_ev": 0.078, "hole_barrier_ev": 0.081, "insulator_gap_ev": 0.107, "density_g_cm3": 0.028, "optical_permittivity": 0.043}, "partly_crystallised_but_counted_with_the_rest": {"stacks": "0 of 10", "cells_of_the_glass": "0 of 6"}, "definitions": "The barrier for holes is the channel's valence edge less the insulator's, and that for electrons is the insulator's conduction edge less the channel's. By our own rule, the glass's valence edge passes over one filled level for every 20 anions, which in oxides usually puts it 0.2 to 0.7 eV under the highest, and with nitrogen can put it further. Its conduction edge passes over up to as many empty levels that are spread over fewer than ten atoms.", "run_times": ["r²SCAN and HSE06 on the channel's crystal in our DFT code (4 atoms): 11 s on 16 vCPUs (Intel Xeon).", "melt, quench and vibrations of the glass with PET-MAD, 6 runs (105 atoms): 2,358 to 2,592 s each on 4 vCPUs (AMD EPYC).", "r²SCAN relaxation of the glass in our DFT code, 6 runs (105 atoms): 241 to 847 s each on 16 vCPUs (AMD EPYC, Intel Xeon).", "levels of the glass in our DFT code, once with HSE06 and twice with dielectric-dependent PBE0, 6 runs (105 atoms): 270 to 961 s each on 16 vCPUs (AMD EPYC, Intel Xeon).", "melt and quench of the insulator on the channel with PET-MAD, 10 runs (282 atoms): 714 to 2,606 s each on 16 vCPUs (AMD EPYC, Intel Xeon).", "r²SCAN relaxation of the stack in our DFT code, 10 runs (372 atoms): 401 to 894 s each on 16 vCPUs (AMD EPYC, Intel Xeon)."]}